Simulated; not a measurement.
{"formula": "YMg5Ag6", "space_group": "P2/m", "property": "orbital make-up of the electronic states", "method": {"name": "r²SCAN, with Löwdin's projections of the states", "program": "our DFT code", "known_error": "In our tests on 61 crystals, our DFT code and VASP agreed within 0.05 eV on a centre and 1 point on a share nine times in ten, but another choice of orbitals often changes a share by 10 to 60% of itself, and typically moves a centre by 0.1 eV, or by 0.3 for an early metal's d and 0.7 for a metal's p."}, "notes": ["Our DFT code projects the states on free atoms' orbitals, made orthogonal by Löwdin's method, and our own script averages over energy, so counts and shares are approximate.", "A shell's centre is the mean energy of the middle 80% of its filled states, over all its element's atoms, and its marks are the means around their 10% and 90% points. Its count includes its share of the bonds, so a formally empty shell has one too.", "Energies are from the Fermi level, and states are counted down to −12 eV, or −17 for Y 4d. A shell may have gaps between its marks, so its centre is a mean and needn't be a level. Weight in a distant band can pull a mark far out, and the centre too.", "Densities of states are of both spins, and are converged to about 5%, except beside narrow peaks and in dips. Those at the Fermi level are averaged over about 0.1 eV, so beside a steep edge they take in its tail.", "The d shell of Y is wide enough to take in part of the neighbours' states, so its weight in the filled states and at the Fermi level can be too high."], "caution": "Some of these results are doubtful; see the notes after them.", "values": {"filled_shells": {"Y 4d": {"electrons_per_atom": 2.6, "centre_eV": -2.07, "lower_mark_eV": -5.6, "upper_mark_eV": -0.2}, "Ag 4d": {"electrons_per_atom": 9.9, "centre_eV": -5.32, "lower_mark_eV": -5.9, "upper_mark_eV": -4.6}}, "states_at_the_fermi_level_per_eV_per_atom": 0.36, "mean_states_per_eV_per_atom_in_ranges_from_the_fermi_level": {"−1.5 to 0 eV": 0.35, "−0.3 to 0 eV": 0.36, "0 to 0.3 eV": 0.32, "0 to 1.5 eV": 0.36}, "shares_at_the_fermi_level_percent": {"Y 4d": 28, "Ag 4d": 5, "the rest": 67}, "states_at_the_fermi_level_per_eV_per_atom_of_its_element": {"Y 4d": 1.21, "Ag 4d": 0.036}}, "structure": {"cell": {"a": 4.786, "b": 6.763, "c": 7.506, "beta": 108.37}, "sites": [["Y", "1a", 0, 0, 0], ["Mg", "1b", 0, 0.5, 0], ["Mg", "2m", 0.3289, 0, 0.6595], ["Mg", "2n", 0.3375, 0.5, 0.6782], ["Ag", "2j", 0.5, 0.2621, 0], ["Ag", "4o", 0.1749, 0.2649, 0.3451]], "relaxed_in": "r²SCAN", "starting_structure": "a calculated one from the Alexandria database"}, "ground_state": {"method": "r²SCAN", "program": "our DFT code", "energy_above_hull_meV_per_atom": 29, "magnetic_order": "none"}, "notes_on_the_results": {"notes": ["Within 1.5 eV of the Fermi level the density of states, per eV and atom and averaged over about 0.1 eV, is highest (0.47) at +1.30 eV. Within 1.5 eV of the Fermi level it is lowest (0.28) at −1.45 eV.", "The rest of the states lies in shells that aren't named, such as most elements' outer s, or in no orbital, as between the atoms. At the Fermi level it is so large that the named shells are a poor description. Most metals' empty p shells aren't projected on, so their neighbours' counts and shares take in part of that weight.", "The remaining notes are on the crystal's structure and ground state.", "The crystal's structure is within 0.1 Å of space group Cmmm."]}, "run_times": {"this_property": ["Our DFT code, r²SCAN single point with density of states (12 atoms, 240 k-points, 1,350-point k-mesh for the density of states): 47 s on 16 vCPUs (AMD EPYC)."]}}